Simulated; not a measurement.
{"formula": "Ag2InTe3", "space_group": "Cc", "property": "band gap", "method": {"name": "HSE06, without phonons or spin–orbit coupling, but for the values that name the coupling", "program": "dft", "known_error": "In our tests HSE06 closed several narrow gaps, of up to 0.3 eV, and an optical one of 0.75 eV. A zero can also be false where the real crystal has a lower symmetry."}, "notes": ["The calculation keeps the crystal's symmetry, so it could miss a gap that needs orbitals or charges to order, or atoms to pair."], "values": {"band_gap_eV": 0.0, "band_gap_with_spin_orbit_eV": 0.0}, "structure": {"cell": {"a": 7.84, "b": 13.527, "c": 7.717, "beta": 108.72}, "sites": [["Ag", "4a", 0, 0.0818, 0], ["Ag", "4a", 0.0113, 0.2522, 0.5018], ["In", "4a", 0.0159, 0.4131, 0.0125], ["Te", "4a", 0.3744, 0.0845, 0.126], ["Te", "4a", 0.3781, 0.2546, 0.6298], ["Te", "4a", 0.3901, 0.4141, 0.1281]], "relaxed_in": "r²SCAN+rVV10", "starting_structure": "a calculated one from the Alexandria database"}, "ground_state": {"method": "r²SCAN+rVV10", "program": "dft", "energy_above_hull_meV_per_atom": 56, "band_gap_eV": 0.0, "band_gap_with_spin_orbit_eV": 0.0, "magnetic_order": "none"}, "notes_on_the_results": {"notes": ["When HSE06 is made self-consistent with spin–orbit coupling, there is still no gap."]}, "run_times": {"this_property": ["HSE06 single point with band energies (12 atoms, 36 k-points, bands at 5 k-points): 4.7 min on 16 vCPUs (AMD EPYC).", "HSE06 single point (12 atoms, 36 k-points): 3.1 min on 16 vCPUs (AMD EPYC).", "r²SCAN+SOC single point with band energies (12 atoms, 80 k-points, with a search for the band edges over many further k-points): 68 s on 16 vCPUs (AMD EPYC).", "HSE06+SOC single point with band energies (12 atoms, 36 k-points, bands at 3 k-points): 23 min on 32 vCPUs (AMD EPYC).", "r²SCAN single point (12 atoms, 3×3×3 k-mesh): 15 s on 4 vCPUs (AMD EPYC).", "r²SCAN single point (12 atoms, 294 k-points): 31 s on 16 vCPUs (AMD EPYC).", "r²SCAN single point with band energies (12 atoms, 5×5×5 k-mesh, bands at 186 k-points): 40 s on 16 vCPUs (AMD EPYC).", "Together these used 15 vCPU-hours."]}}